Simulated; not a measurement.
{"material": "MgAg on AlN(000-1)", "family": "contacts to nitride semiconductors", "design": {"semiconductor": "AlN", "face": "(000-1)", "contact": "MgAg"}, "name": "MgAg on AlN(000-1)", "semiconductor": "AlN", "semiconductor_face": "(000-1)", "contact": "MgAg", "contact_structure": "relaxed from COD 1509456", "contact_space_group": "Pm-3m", "spin": "none, so any magnetic order is left out", "terminating_element": null, "segregated_element": null, "method": "Periodic cells of alternating semiconductor and contact, each with two interfaces and its own orientation of the contact, which takes the strain. The learned potential PET-MAD chose each cell's endings and arrangement. Our DFT code then relaxed all but the semiconductor's middle in r²SCAN (PAW, 480 eV). A barrier joins r²SCAN's Fermi level to the bulk's HSE06 band edges through the electrostatic potential in that middle, with spin–orbit coupling in the valence edge. It is the named face's, and the interface energy is the mean of that face's and the opposite one's. The interface energy is against the bulk semiconductor and the strained contact, whose strain energy is the learned potential's, at the chemical potentials given, which are in the middle of any range that is left free, and against the pure element for any added atoms. That with no reservoir has each cell at the potentials that favour it least, of those that the two crystals allow. A relaxation has settled once its forces are under 0.12 eV/Å and the next step promises under 0.03 eV, or once they are under 0.35 eV/Å and two steps have gained under 0.03 eV.", "check_against_measurements": {"summary": "This method failed its comparison with measurements on such contacts. Against published electron barriers of 13 contacts on GaN and AlN, it was 1.16 eV off (root mean square), though studies of n-type and p-type layers differ by more than that among themselves. Within one study, the difference between two contacts was 1.00 eV off, which is worse than the 0.42 eV of predicting none. AlGaN₂, BN, most compounds and interface energies are unchecked. That comparison came before the search was made to favour stoichiometric faces, and a rerun of most of its cases was still worse than predicting none. The calculated gaps of GaN and AlN are 3.15 and 5.61 eV, against a measured 3.43 (Liu et al., MRS Proceedings) and 6.02 (Physical Review B 82, 075208, 2010). So these values are this method's, and aren't known to be a real contact's.", "properties": {}}, "notes": ["on this polar face the barrier is rough, as the potential's slope in the semiconductor's middle is followed in a straight line to the face", "every interface is clean and at 0 K; the search lets the outer 3 to 4 Å of each crystal mix, which for a reactive metal can take up most or all of the contact, as that may be only 11 Å thick", "the search is short and can miss the lowest arrangement, and the barriers have no image lowering or band bending", "the k-mesh is shifted to leave out the zone's centre, so states at a band's very edge aren't sampled; a negative barrier means that the Fermi level lies in the band, and its size is rough", "VASP supplied the band edges' small steps from the k-mesh to the true extrema, and the spin–orbit shift", "in choosing the cells, any more or less N than a stoichiometric face has was priced at whichever end of the semiconductor's range of chemical potentials favours it least", "the search could add or remove outer atoms, so the element that meets the contact needn't be the one that usually ends this face"], "electron_barrier_eV": 2.09, "hole_barrier_eV": 3.52, "hse06_band_gap_eV": 5.61, "interface_energy_J_per_m2": 1.85, "interface_energy_with_no_reservoir_J_per_m2": 1.89, "values_are": "means over the cells", "cells_without_a_result": 0, "barrier_standard_error_eV": 0.19, "barrier_standard_error_is": "from the 0.27 eV by which such a contact's cells usually scatter", "chemical_potentials_against_the_elements_eV": {"Al": -1.63, "N": -1.63, "Mg": -0.21, "Ag": -0.21}, "cells": [{"contact_face": "(111)", "contact_strains_percent": [1.6, 1.6], "area_angstrom2": 58.5, "formula": "Ag21Al63Mg23N63", "electron_barrier_eV": 2.22, "hole_barrier_eV": 3.39, "interface_energy_J_per_m2": 1.76, "rough_electron_barrier_at_the_opposite_face_eV": 2.46, "k_mesh": [4, 4, 1], "largest_force_eV_per_angstrom": 0.088, "relaxation_settled": true, "thickest_mixed_layer_angstrom": 0.0, "contact_atoms": 44, "contact_atoms_over_3.6_angstrom_from_the_semiconductors": 28, "structure_from_the_learned_potential": {"lattice_angstrom": [[6.212, 5.38, 0.0], [-7.765, 2.69, 0.0], [-2.135, 0.074, 37.074]], "species": ["Mg", "Mg", "Mg", "Ag", "Mg", "Mg", "Mg", "Ag", "Ag", "Ag", "Ag", "Ag", "Al", "Al", "Al", "Al", "Al", "Al", "Al", "N", "N", "N", "N", "N", "N", "N", "Al", "Al", "Al", "Al", "Al", "Al", "Al", "N", "N", "N", "N", "N", "N", "N", "Al", "Al", "Al", "Al", "Al", "Al", "Al", "N", "N", "N", "N", "N", "N", "N", "Al", "Al", "Al", "Al", "Al", "Al", "Al", "N", "N", "N", "N", "N", "N", "N", "Al", "Al", "Al", "Al", "Al", "Al", "Al", "N", "N", "N", "N", "N", "N", "N", "Al", "Al", "Al", "Al", "Al", "Al", "Al", "N", "N", "N", "N", "N", "N", "N", "Al", "Al", "Al", "Al", "Al", "Al", "Al", "N", "N", "N", "N", "N", "N", "N", "Al", "Al", "Al", "Al", "Al", "Al", "Al", "N", "N", "N", "N", "N", "N", "N", "Al", "Al", "Al", "Al", "Al", "Al", "Al", "N", "N", "N", "N", "N", "N", "N", "Mg", "Mg", "Mg", "Mg", "Mg", "Ag", "Ag", "Ag", "Ag", "Mg", "Mg", "Mg", "Ag", "Ag", "Mg", "Mg", "Mg", "Ag", "Ag", "Ag", "Mg", "Mg", "Mg", "Ag", "Ag", "Ag", "Mg", "Mg", "Mg", "Ag", "Ag", "Ag"], "cartesian_positions_angstrom": [[-2.0, 5.369, -15.268], [1.085, 1.719, -15.264], [2.636, 6.193, -15.265], [-1.532, 2.687, -14.056], [5.155, 5.283, -13.382], [-4.158, 3.679, -13.338], [0.645, 4.474, -13.37], [2.706, 6.451, -12.595], [-1.938, 5.222, -12.592], [0.866, 1.784, -12.596], [0.026, 7.176, -12.657], [3.128, 3.592, -12.523], [-1.553, 2.69, -10.284], [-0.042, 5.42, -10.291], [-4.67, 2.629, -10.295], [-7.706, 2.705, -10.293], [-3.118, 5.382, -10.225], [1.565, 2.7, -10.22], [3.11, 5.366, -10.217], [-1.526, 0.894, -9.72], [-3.12, 3.565, -9.716], [-0.01, 3.608, -9.72], [1.54, 6.24, -9.645], [-1.575, 6.304, -9.648], [-6.173, 3.59, -9.649], [3.108, 3.586, -9.632], [-1.539, 0.897, -7.752], [-3.113, 3.576, -7.753], [-0.006, 3.598, -7.753], [-6.204, 3.585, -7.725], [1.548, 6.271, -7.723], [-1.555, 6.283, -7.725], [3.107, 3.586, -7.705], [-1.552, 2.69, -7.203], [1.543, 2.695, -7.183], [3.117, 5.386, -7.183], [-3.105, 5.367, -7.182], [-4.655, 2.685, -7.173], [0.003, 0.005, -7.174], [-0.005, 5.378, -7.173], [-4.656, 2.69, -5.256], [-3.104, 5.374, -5.258], [-1.552, 2.689, -5.268], [-0.0, 5.378, -5.256], [0.0, 0.002, -5.256], [1.549, 2.691, -5.258], [3.111, 5.383, -5.258], [-6.211, 3.587, -4.691], [3.106, 3.586, -4.697], [-3.103, 3.583, -4.691], [-1.554, 6.276, -4.691], [-1.552, 0.899, -4.691], [-0.003, 3.584, -4.691], [1.554, 6.274, -4.691], [-6.212, 3.586, -2.781], [3.106, 3.586, -2.781], [-3.106, 3.586, -2.781], [-1.553, 6.276, -2.781], [-1.553, 0.897, -2.781], [0.0, 3.586, -2.781], [1.553, 6.276, -2.781], [-4.659, 2.69, -2.193], [-3.106, 5.38, -2.193], [-1.553, 2.69, -2.193], [0.0, 5.38, -2.193], [0.0, 0.0, -2.193], [1.553, 2.69, -2.193], [3.106, 5.38, -2.193], [-4.659, 2.69, -0.294], [-3.106, 5.38, -0.294], [-1.553, 2.69, -0.294], [0.0, 5.38, -0.294], [0.0, 0.0, -0.294], [1.553, 2.69, -0.294], [3.106, 5.38, -0.294], [-6.212, 3.586, 0.294], [3.106, 3.586, 0.294], [-3.106, 3.586, 0.294], [-1.553, 6.276, 0.294], [-1.553, 0.897, 0.294], [0.0, 3.586, 0.294], [1.553, 6.276, 0.294], [-6.212, 3.586, 2.193], [3.106, 3.586, 2.193], [-3.106, 3.586, 2.193], [-1.553, 6.276, 2.193], [-1.553, 0.897, 2.193], [0.0, 3.586, 2.193], [1.553, 6.276, 2.193], [-4.659, 2.69, 2.781], [-3.106, 5.38, 2.781], [-1.553, 2.69, 2.781], [0.0, 5.38, 2.781], [0.0, 0.0, 2.781], [1.553, 2.69, 2.781], [3.106, 5.38, 2.781], [-4.658, 2.693, 4.673], [-3.105, 5.374, 4.672], [-1.547, 2.692, 4.672], [-0.004, 5.383, 4.672], [0.004, -0.002, 4.673], [1.551, 2.688, 4.673], [3.107, 5.38, 4.677], [-6.212, 3.586, 5.289], [3.105, 3.577, 5.271], [-3.101, 3.58, 5.289], [-1.56, 6.274, 5.29], [-1.545, 0.9, 5.272], [0.003, 3.593, 5.289], [1.546, 6.28, 5.272], [1.539, 6.29, 7.151], [3.101, 3.568, 7.15], [-1.534, 0.902, 7.15], [0.005, 3.603, 7.178], [-1.569, 6.272, 7.179], [-3.094, 3.574, 7.178], [-6.212, 3.586, 7.178], [3.106, 5.379, 7.692], [-4.652, 2.694, 7.796], [1.547, 2.693, 7.795], [-1.552, 8.062, 7.796], [-0.008, 5.402, 7.801], [-1.529, 2.685, 7.801], [-3.122, 5.361, 7.801], [3.107, 5.379, 9.522], [1.549, 2.676, 9.679], [-0.022, 5.466, 9.686], [-4.667, 2.704, 9.68], [-1.464, 2.668, 9.685], [-3.166, 5.316, 9.686], [-7.746, 2.692, 9.681], [-6.211, 3.587, 10.302], [-1.593, 0.853, 10.309], [3.09, 3.644, 10.31], [1.612, 6.263, 10.31], [-1.643, 6.251, 10.385], [0.025, 3.678, 10.385], [-3.038, 3.52, 10.385], [4.676, 4.552, 11.701], [1.605, 4.436, 11.702], [-3.169, 1.77, 11.698], [-1.553, 4.482, 11.917], [-6.209, 3.594, 12.376], [-0.97, 1.835, 13.557], [0.457, 6.321, 13.554], [-4.149, 5.323, 13.553], [3.107, 5.388, 13.961], [-2.052, 7.202, 14.537], [1.037, 3.577, 14.539], [-3.645, 2.708, 14.509], [-1.562, 4.493, 14.892], [-6.203, 3.596, 15.173], [-1.074, 1.808, 16.281], [0.529, 6.251, 16.278], [-4.13, 5.45, 16.275], [-2.045, 7.207, 17.341], [1.025, 3.573, 17.347], [-3.666, 2.742, 17.28], [-1.565, 4.498, 17.972], [-6.214, 3.604, 18.074], [3.1, 5.41, 17.955], [-1.048, 1.812, 19.067], [0.505, 6.271, 19.065], [-4.138, 5.422, 19.062], [-2.06, 7.194, 20.154], [1.027, 3.586, 20.162], [-3.634, 2.709, 20.075], [-1.576, 4.477, 20.818], [-6.182, 3.593, 20.894], [3.091, 5.409, 20.796]]}, "structure_relaxed_in_r2scan": {"lattice_angstrom": [[6.212, 5.38, 0.0], [-7.765, 2.69, 0.0], [-2.136, 0.122, 37.18]], "species": ["Mg", "Mg", "Mg", "Ag", "Mg", "Mg", "Mg", "Ag", "Ag", "Ag", "Ag", "Ag", "Al", "Al", "Al", "Al", "Al", "Al", "Al", "N", "N", "N", "N", "N", "N", "N", "Al", "Al", "Al", "Al", "Al", "Al", "Al", "N", "N", "N", "N", "N", "N", "N", "Al", "Al", "Al", "Al", "Al", "Al", "Al", "N", "N", "N", "N", "N", "N", "N", "Al", "Al", "Al", "Al", "Al", "Al", "Al", "N", "N", "N", "N", "N", "N", "N", "Al", "Al", "Al", "Al", "Al", "Al", "Al", "N", "N", "N", "N", "N", "N", "N", "Al", "Al", "Al", "Al", "Al", "Al", "Al", "N", "N", "N", "N", "N", "N", "N", "Al", "Al", "Al", "Al", "Al", "Al", "Al", "N", "N", "N", "N", "N", "N", "N", "Al", "Al", "Al", "Al", "Al", "Al", "Al", "N", "N", "N", "N", "N", "N", "N", "Al", "Al", "Al", "Al", "Al", "Al", "Al", "N", "N", "N", "N", "N", "N", "N", "Mg", "Mg", "Mg", "Mg", "Mg", "Ag", "Ag", "Ag", "Ag", "Mg", "Mg", "Mg", "Ag", "Ag", "Mg", "Mg", "Mg", "Ag", "Ag", "Ag", "Mg", "Mg", "Mg", "Ag", "Ag", "Ag", "Mg", "Mg", "Mg", "Ag", "Ag", "Ag"], "cartesian_positions_angstrom": [[-2.004, 5.351, -15.293], [1.087, 1.706, -15.29], [2.643, 6.171, -15.291], [-1.528, 2.672, -14.126], [5.17, 5.265, -13.395], [-4.16, 3.663, -13.332], [0.643, 4.468, -13.359], [2.748, 6.469, -12.593], [-1.932, 5.177, -12.589], [0.842, 1.784, -12.602], [0.031, 7.164, -12.606], [3.128, 3.589, -12.532], [-1.562, 2.691, -10.339], [-0.04, 5.404, -10.318], [-4.658, 2.636, -10.322], [-7.722, 2.709, -10.317], [-3.118, 5.382, -10.255], [1.561, 2.7, -10.262], [3.105, 5.364, -10.251], [-1.535, 0.902, -9.704], [-3.114, 3.571, -9.695], [-0.019, 3.598, -9.702], [1.536, 6.245, -9.645], [-1.568, 6.304, -9.648], [-6.178, 3.586, -9.653], [3.106, 3.585, -9.621], [-1.543, 0.901, -7.781], [-3.11, 3.579, -7.777], [-0.008, 3.594, -7.781], [-6.203, 3.586, -7.758], [1.547, 6.271, -7.752], [-1.555, 6.285, -7.754], [3.106, 3.588, -7.733], [-1.554, 2.691, -7.184], [1.543, 2.695, -7.172], [3.115, 5.388, -7.171], [-3.104, 5.372, -7.169], [-4.655, 2.687, -7.165], [0.002, 0.008, -7.167], [-0.007, 5.378, -7.165], [-4.657, 2.69, -5.269], [-3.105, 5.376, -5.269], [-1.553, 2.691, -5.278], [-0.002, 5.378, -5.268], [-0.0, 0.004, -5.27], [1.548, 2.692, -5.271], [3.11, 5.384, -5.27], [-6.21, 3.588, -4.68], [3.106, 3.587, -4.684], [-3.104, 3.585, -4.679], [-1.554, 6.279, -4.68], [-1.552, 0.9, -4.679], [-0.003, 3.587, -4.679], [1.553, 6.275, -4.68], [-6.212, 3.586, -2.781], [3.106, 3.586, -2.781], [-3.106, 3.586, -2.781], [-1.553, 6.276, -2.781], [-1.553, 0.897, -2.781], [0.0, 3.586, -2.781], [1.553, 6.276, -2.781], [-4.659, 2.69, -2.193], [-3.106, 5.38, -2.193], [-1.553, 2.69, -2.193], [0.0, 5.38, -2.193], [0.0, 0.0, -2.193], [1.553, 2.69, -2.193], [3.106, 5.38, -2.193], [-4.659, 2.69, -0.294], [-3.106, 5.38, -0.294], [-1.553, 2.69, -0.294], [0.0, 5.38, -0.294], [0.0, 0.0, -0.294], [1.553, 2.69, -0.294], [3.106, 5.38, -0.294], [-6.212, 3.586, 0.294], [3.106, 3.586, 0.294], [-3.106, 3.586, 0.294], [-1.553, 6.276, 0.294], [-1.553, 0.897, 0.294], [0.0, 3.586, 0.294], [1.553, 6.276, 0.294], [-6.212, 3.586, 2.193], [3.106, 3.586, 2.193], [-3.106, 3.586, 2.193], [-1.553, 6.276, 2.193], [-1.553, 0.897, 2.193], [0.0, 3.586, 2.193], [1.553, 6.276, 2.193], [-4.659, 2.69, 2.781], [-3.106, 5.38, 2.781], [-1.553, 2.69, 2.781], [0.0, 5.38, 2.781], [0.0, 0.0, 2.781], [1.553, 2.69, 2.781], [3.106, 5.38, 2.781], [-4.658, 2.693, 4.68], [-3.106, 5.374, 4.679], [-1.548, 2.692, 4.679], [-0.004, 5.382, 4.679], [0.003, -0.003, 4.68], [1.55, 2.688, 4.68], [3.106, 5.379, 4.685], [-6.212, 3.586, 5.277], [3.106, 3.577, 5.262], [-3.101, 3.581, 5.279], [-1.559, 6.274, 5.279], [-1.545, 0.9, 5.262], [0.002, 3.593, 5.278], [1.546, 6.28, 5.263], [1.54, 6.288, 7.158], [3.102, 3.567, 7.156], [-1.535, 0.9, 7.157], [0.006, 3.603, 7.183], [-1.57, 6.271, 7.184], [-3.093, 3.572, 7.184], [-6.211, 3.585, 7.181], [3.106, 5.378, 7.673], [-4.653, 2.693, 7.77], [1.548, 2.691, 7.77], [-1.552, 8.062, 7.77], [-0.008, 5.402, 7.776], [-1.527, 2.684, 7.774], [-3.122, 5.359, 7.775], [3.106, 5.376, 9.526], [1.547, 2.673, 9.676], [-0.023, 5.46, 9.686], [-4.669, 2.701, 9.676], [-1.468, 2.665, 9.682], [-3.165, 5.316, 9.684], [-7.748, 2.689, 9.676], [-6.212, 3.585, 10.265], [-1.592, 0.848, 10.261], [3.086, 3.641, 10.263], [1.614, 6.264, 10.26], [-1.644, 6.253, 10.328], [0.028, 3.675, 10.327], [-3.04, 3.514, 10.323], [4.701, 4.556, 11.73], [1.598, 4.402, 11.734], [-3.189, 1.784, 11.724], [-1.562, 4.468, 11.979], [-6.199, 3.582, 12.386], [-0.967, 1.838, 13.57], [0.448, 6.322, 13.571], [-4.149, 5.312, 13.567], [3.107, 5.384, 13.975], [-2.051, 7.198, 14.54], [1.034, 3.572, 14.546], [-3.648, 2.703, 14.509], [-1.561, 4.495, 14.932], [-6.209, 3.598, 15.242], [-1.082, 1.814, 16.311], [0.526, 6.249, 16.313], [-4.126, 5.464, 16.306], [-2.045, 7.21, 17.358], [1.03, 3.563, 17.368], [-3.668, 2.739, 17.295], [-1.561, 4.499, 18.034], [-6.214, 3.602, 18.151], [3.096, 5.417, 18.036], [-1.051, 1.826, 19.11], [0.499, 6.288, 19.112], [-4.133, 5.43, 19.103], [-2.061, 7.212, 20.176], [1.025, 3.607, 20.187], [-3.639, 2.73, 20.116], [-1.576, 4.5, 20.9], [-6.188, 3.613, 20.982], [3.091, 5.433, 20.885]]}}, {"contact_face": "(111)", "contact_strains_percent": [-0.2, -0.2], "area_angstrom2": 75.2, "formula": "Ag30Al81Mg29N81", "electron_barrier_eV": 1.96, "hole_barrier_eV": 3.64, "interface_energy_J_per_m2": 1.93, "rough_electron_barrier_at_the_opposite_face_eV": 2.34, "k_mesh": [4, 4, 1], "largest_force_eV_per_angstrom": 0.089, "relaxation_settled": true, "thickest_mixed_layer_angstrom": 0.0, "contact_atoms": 59, "contact_atoms_over_3.6_angstrom_from_the_semiconductors": 41, "structure_from_the_learned_potential": {"lattice_angstrom": [[9.318, 0.0, 0.0], [4.659, 8.069, 0.0], [6.18, 3.673, 37.345]], "species": ["Mg", "Mg", "Mg", "Mg", "Ag", "Ag", "Ag", "Mg", "Mg", "Mg", "Mg", "Ag", "Ag", "Ag", "Ag", "Ag", "Ag", "Ag", "Al", "Al", "Al", "Al", "Al", "Al", "Al", "Al", "Al", "N", "N", "N", "N", "N", "N", "N", "N", "N", "Al", "Al", "Al", "Al", "Al", "Al", "Al", "Al", "Al", "N", "N", "N", "N", "N", "N", "N", "N", "N", "Al", "Al", "Al", "Al", "Al", "Al", "Al", "Al", "Al", "N", "N", "N", "N", "N", "N", "N", "N", "N", "Al", "Al", "Al", "Al", "Al", "Al", "Al", "Al", "Al", "N", "N", "N", "N", "N", "N", "N", "N", "N", "Al", "Al", "Al", "Al", "Al", "Al", "Al", "Al", "Al", "N", "N", "N", "N", "N", "N", "N", "N", "N", "Al", "Al", "Al", "Al", "Al", "Al", "Al", "Al", "Al", "N", "N", "N", "N", "N", "N", "N", "N", "N", "Al", "Al", "Al", "Al", "Al", "Al", "Al", "Al", "Al", "N", "N", "N", "N", "N", "N", "N", "N", "N", "Al", "Al", "Al", "Al", "Al", "Al", "Al", "Al", "Al", "N", "N", "N", "N", "N", "N", "N", "N", "N", "Al", "Al", "Al", "Al", "Al", "Al", "Al", "Al", "Al", "N", "N", "N", "N", "N", "N", "N", "N", "N", "Mg", "Mg", "Mg", "Mg", "Mg", "Mg", "Mg", "Ag", "Ag", "Ag", "Ag", "Ag", "Mg", "Mg", "Ag", "Ag", "Ag", "Mg", "Mg", "Mg", "Mg", "Ag", "Ag", "Ag", "Ag", "Mg", "Mg", "Mg", "Mg", "Ag", "Ag", "Ag", "Ag", "Mg", "Mg", "Mg", "Mg", "Ag", "Ag", "Ag", "Ag"], "cartesian_positions_angstrom": [[10.992, 8.004, -15.759], [8.653, 3.982, -15.624], [3.831, 4.085, -15.574], [1.494, 0.023, -15.564], [6.227, 2.636, -15.102], [8.605, 6.747, -15.078], [10.886, 2.685, -14.363], [6.255, 5.361, -13.63], [3.911, 1.336, -13.59], [8.494, 1.344, -13.613], [10.855, 5.427, -13.615], [6.18, 0.02, -12.922], [3.719, 3.959, -12.682], [1.54, 0.192, -12.679], [13.227, 6.715, -12.699], [8.705, 3.946, -12.659], [8.475, 6.703, -12.42], [6.204, 2.762, -12.433], [3.126, 5.396, -10.322], [4.654, 8.045, -10.321], [6.202, 0.005, -10.263], [9.306, 5.392, -10.259], [4.677, 2.696, -10.261], [7.748, 2.695, -10.261], [7.769, 8.052, -10.255], [6.222, 5.374, -10.187], [10.871, 2.689, -10.139], [10.882, 6.262, -9.7], [7.781, 0.894, -9.701], [3.107, 3.594, -9.697], [1.545, 0.891, -9.695], [9.317, 3.586, -9.682], [4.669, 6.27, -9.662], [4.644, 0.907, -9.67], [7.757, 6.27, -9.613], [6.214, 3.596, -9.615], [10.876, 6.273, -7.759], [7.77, 0.894, -7.76], [4.656, 0.899, -7.743], [4.658, 6.277, -7.731], [3.115, 3.596, -7.734], [1.549, 0.885, -7.732], [9.311, 3.59, -7.724], [7.765, 6.276, -7.699], [6.212, 3.586, -7.7], [10.874, 8.068, -7.199], [1.556, 2.688, -7.207], [3.106, 5.381, -7.182], [4.658, 8.068, -7.182], [9.326, 5.379, -7.178], [7.769, 2.683, -7.178], [4.654, 2.689, -7.175], [3.104, 0.005, -7.175], [6.208, 5.381, -7.164], [-0.002, 0.0, -5.261], [10.872, 2.689, -5.265], [12.423, 5.381, -5.261], [7.766, 8.072, -5.256], [4.657, 2.688, -5.256], [6.21, 5.381, -5.248], [10.873, 8.068, -5.27], [7.767, 2.684, -5.257], [9.324, 5.38, -5.257], [7.763, 0.894, -4.692], [9.32, 3.584, -4.696], [10.872, 6.278, -4.692], [1.552, 0.898, -4.695], [3.103, 3.585, -4.695], [4.657, 6.277, -4.69], [4.661, 0.895, -4.693], [6.213, 3.584, -4.693], [7.767, 6.276, -4.694], [7.765, 0.897, -2.781], [9.318, 3.586, -2.781], [10.871, 6.276, -2.781], [1.553, 0.897, -2.781], [3.106, 3.586, -2.781], [4.659, 6.276, -2.781], [4.659, 0.897, -2.781], [6.212, 3.586, -2.781], [7.765, 6.276, -2.781], [0.0, 0.0, -2.193], [10.871, 2.69, -2.193], [12.424, 5.38, -2.193], [7.765, 8.069, -2.193], [4.659, 2.69, -2.193], [6.212, 5.38, -2.193], [10.871, 8.069, -2.193], [7.765, 2.69, -2.193], [9.318, 5.38, -2.193], [0.0, 0.0, -0.294], [10.871, 2.69, -0.294], [12.424, 5.38, -0.294], [7.765, 8.069, -0.294], [4.659, 2.69, -0.294], [6.212, 5.38, -0.294], [10.871, 8.069, -0.294], [7.765, 2.69, -0.294], [9.318, 5.38, -0.294], [7.765, 0.897, 0.294], [9.318, 3.586, 0.294], [10.871, 6.276, 0.294], [1.553, 0.897, 0.294], [3.106, 3.586, 0.294], [4.659, 6.276, 0.294], [4.659, 0.897, 0.294], [6.212, 3.586, 0.294], [7.765, 6.276, 0.294], [7.765, 0.897, 2.193], [9.318, 3.586, 2.193], [10.871, 6.276, 2.193], [1.553, 0.897, 2.193], [3.106, 3.586, 2.193], [4.659, 6.276, 2.193], [4.659, 0.897, 2.193], [6.212, 3.586, 2.193], [7.765, 6.276, 2.193], [0.0, 0.0, 2.781], [10.871, 2.69, 2.781], [12.424, 5.38, 2.781], [7.765, 8.069, 2.781], [4.659, 2.69, 2.781], [6.212, 5.38, 2.781], [10.871, 8.069, 2.781], [7.765, 2.69, 2.781], [9.318, 5.38, 2.781], [0.0, 0.0, 4.673], [10.868, 2.688, 4.666], [12.425, 5.384, 4.666], [7.766, 8.067, 4.671], [4.663, 2.688, 4.666], [6.215, 5.381, 4.67], [10.872, 8.07, 4.673], [7.766, 2.689, 4.673], [9.317, 5.381, 4.671], [7.765, 0.896, 5.298], [9.317, 3.587, 5.284], [10.869, 6.276, 5.284], [1.554, 0.895, 5.284], [3.106, 3.586, 5.253], [4.661, 6.276, 5.284], [4.659, 0.895, 5.284], [6.213, 3.588, 5.284], [7.765, 6.275, 5.292], [3.106, 3.587, 7.116], [6.209, 3.596, 7.164], [9.32, 3.596, 7.164], [4.652, 0.894, 7.165], [1.561, 0.894, 7.165], [10.864, 6.271, 7.165], [4.667, 6.272, 7.165], [7.765, 6.275, 7.181], [7.764, 0.896, 7.186], [4.645, 2.698, 7.756], [1.568, 2.698, 7.754], [3.106, 5.365, 7.755], [7.764, 2.699, 7.796], [4.666, 8.065, 7.8], [10.863, 8.065, 7.802], [7.766, 8.068, 7.804], [9.318, 5.38, 7.807], [6.212, 5.379, 7.809], [1.593, 2.716, 9.613], [4.624, 2.714, 9.615], [3.107, 5.342, 9.612], [7.764, 2.776, 9.657], [4.731, 8.027, 9.664], [10.803, 8.029, 9.666], [7.768, 8.039, 9.69], [9.299, 5.39, 9.698], [6.237, 5.391, 9.702], [9.375, 3.567, 10.338], [7.768, 6.275, 10.338], [1.568, 0.956, 10.341], [6.154, 3.568, 10.348], [4.645, 0.958, 10.347], [4.615, 6.236, 10.347], [10.916, 6.236, 10.348], [7.764, 0.899, 10.378], [3.108, 3.59, 10.408], [9.304, 1.8, 11.693], [6.229, 1.798, 11.71], [12.424, 7.178, 11.737], [3.107, 1.566, 11.908], [4.798, 4.613, 11.938], [10.727, 4.616, 11.947], [7.78, 6.265, 12.477], [7.799, 3.588, 13.337], [5.476, 7.649, 13.283], [10.084, 7.639, 13.326], [12.442, 5.979, 14.133], [7.781, 0.88, 14.171], [5.307, 2.343, 14.39], [10.27, 2.35, 14.322], [5.795, 5.142, 14.592], [9.782, 5.136, 14.665], [3.116, 0.55, 14.588], [10.241, 7.741, 16.031], [7.764, 3.504, 16.059], [5.281, 7.732, 15.976], [3.119, 3.748, 15.897], [12.419, 6.331, 16.952], [10.139, 2.342, 17.01], [7.762, 6.344, 16.458], [5.423, 2.327, 17.149], [3.108, 0.88, 17.657], [5.51, 5.055, 17.715], [7.774, 0.968, 17.883], [10.02, 5.054, 17.78], [10.082, 7.752, 18.884], [7.721, 3.645, 18.9], [5.447, 7.706, 18.817], [3.149, 3.62, 18.704], [10.086, 2.342, 19.664], [12.406, 6.338, 19.622], [5.461, 2.306, 19.942], [7.776, 6.346, 19.726], [3.064, 0.955, 20.593], [5.433, 5.056, 20.624], [7.811, 0.938, 20.825], [10.073, 5.022, 20.741]]}, "structure_relaxed_in_r2scan": {"lattice_angstrom": [[9.318, 0.0, 0.0], [4.659, 8.069, 0.0], [6.205, 3.695, 37.356]], "species": ["Mg", "Mg", "Mg", "Mg", "Ag", "Ag", "Ag", "Mg", "Mg", "Mg", "Mg", "Ag", "Ag", "Ag", "Ag", "Ag", "Ag", "Ag", "Al", "Al", "Al", "Al", "Al", "Al", "Al", "Al", "Al", "N", "N", "N", "N", "N", "N", "N", "N", "N", "Al", "Al", "Al", "Al", "Al", "Al", "Al", "Al", "Al", "N", "N", "N", "N", "N", "N", "N", "N", "N", "Al", "Al", "Al", "Al", "Al", "Al", "Al", "Al", "Al", "N", "N", "N", "N", "N", "N", "N", "N", "N", "Al", "Al", "Al", "Al", "Al", "Al", "Al", "Al", "Al", "N", "N", "N", "N", "N", "N", "N", "N", "N", "Al", "Al", "Al", "Al", "Al", "Al", "Al", "Al", "Al", "N", "N", "N", "N", "N", "N", "N", "N", "N", "Al", "Al", "Al", "Al", "Al", "Al", "Al", "Al", "Al", "N", "N", "N", "N", "N", "N", "N", "N", "N", "Al", "Al", "Al", "Al", "Al", "Al", "Al", "Al", "Al", "N", "N", "N", "N", "N", "N", "N", "N", "N", "Al", "Al", "Al", "Al", "Al", "Al", "Al", "Al", "Al", "N", "N", "N", "N", "N", "N", "N", "N", "N", "Al", "Al", "Al", "Al", "Al", "Al", "Al", "Al", "Al", "N", "N", "N", "N", "N", "N", "N", "N", "N", "Mg", "Mg", "Mg", "Mg", "Mg", "Mg", "Mg", "Ag", "Ag", "Ag", "Ag", "Ag", "Mg", "Mg", "Ag", "Ag", "Ag", "Mg", "Mg", "Mg", "Mg", "Ag", "Ag", "Ag", "Ag", "Mg", "Mg", "Mg", "Mg", "Ag", "Ag", "Ag", "Ag", "Mg", "Mg", "Mg", "Mg", "Ag", "Ag", "Ag", "Ag"], "cartesian_positions_angstrom": [[10.977, 8.0, -15.78], [8.642, 3.978, -15.619], [3.816, 4.069, -15.582], [1.481, 0.015, -15.568], [6.219, 2.629, -15.128], [8.6, 6.75, -15.103], [10.878, 2.692, -14.343], [6.252, 5.357, -13.651], [3.914, 1.336, -13.631], [8.488, 1.349, -13.649], [10.854, 5.436, -13.64], [6.188, 0.032, -12.956], [3.707, 3.955, -12.696], [1.545, 0.212, -12.684], [13.237, 6.715, -12.681], [8.717, 3.945, -12.666], [8.473, 6.708, -12.433], [6.199, 2.77, -12.441], [3.127, 5.387, -10.348], [4.67, 8.05, -10.343], [6.203, 0.015, -10.333], [9.3, 5.386, -10.301], [4.672, 2.704, -10.297], [7.755, 2.702, -10.3], [7.751, 8.058, -10.296], [6.223, 5.369, -10.265], [10.867, 2.688, -10.176], [10.879, 6.272, -9.713], [7.782, 0.896, -9.707], [3.097, 3.589, -9.679], [1.544, 0.905, -9.662], [9.324, 3.584, -9.662], [4.672, 6.268, -9.672], [4.642, 0.906, -9.681], [7.75, 6.269, -9.62], [6.215, 3.598, -9.62], [10.876, 6.274, -7.799], [7.772, 0.894, -7.796], [4.655, 0.899, -7.781], [4.661, 6.275, -7.769], [3.111, 3.593, -7.759], [1.55, 0.89, -7.75], [9.314, 3.59, -7.749], [7.762, 6.275, -7.738], [6.213, 3.588, -7.736], [10.873, 8.069, -7.195], [1.555, 2.691, -7.175], [3.105, 5.383, -7.176], [4.656, 8.066, -7.171], [9.326, 5.382, -7.17], [7.768, 2.682, -7.168], [4.655, 2.688, -7.166], [3.106, 0.004, -7.164], [6.207, 5.381, -7.15], [-0.003, -0.001, -5.272], [10.872, 2.69, -5.269], [12.422, 5.382, -5.275], [7.767, 8.072, -5.268], [4.657, 2.688, -5.269], [6.21, 5.381, -5.26], [10.872, 8.069, -5.287], [7.766, 2.685, -5.269], [9.323, 5.382, -5.271], [7.763, 0.894, -4.68], [9.318, 3.587, -4.682], [10.872, 6.28, -4.681], [1.552, 0.897, -4.681], [3.106, 3.588, -4.681], [4.656, 6.277, -4.677], [4.663, 0.895, -4.681], [6.212, 3.584, -4.679], [7.767, 6.277, -4.679], [7.765, 0.897, -2.781], [9.318, 3.586, -2.781], [10.871, 6.276, -2.781], [1.553, 0.897, -2.781], [3.106, 3.586, -2.781], [4.659, 6.276, -2.781], [4.659, 0.897, -2.781], [6.212, 3.586, -2.781], [7.765, 6.276, -2.781], [0.0, 0.0, -2.193], [10.871, 2.69, -2.193], [12.424, 5.38, -2.193], [7.765, 8.069, -2.193], [4.659, 2.69, -2.193], [6.212, 5.38, -2.193], [10.871, 8.069, -2.193], [7.765, 2.69, -2.193], [9.318, 5.38, -2.193], [0.0, 0.0, -0.294], [10.871, 2.69, -0.294], [12.424, 5.38, -0.294], [7.765, 8.069, -0.294], [4.659, 2.69, -0.294], [6.212, 5.38, -0.294], [10.871, 8.069, -0.294], [7.765, 2.69, -0.294], [9.318, 5.38, -0.294], [7.765, 0.897, 0.294], [9.318, 3.586, 0.294], [10.871, 6.276, 0.294], [1.553, 0.897, 0.294], [3.106, 3.586, 0.294], [4.659, 6.276, 0.294], [4.659, 0.897, 0.294], [6.212, 3.586, 0.294], [7.765, 6.276, 0.294], [7.765, 0.897, 2.193], [9.318, 3.586, 2.193], [10.871, 6.276, 2.193], [1.553, 0.897, 2.193], [3.106, 3.586, 2.193], [4.659, 6.276, 2.193], [4.659, 0.897, 2.193], [6.212, 3.586, 2.193], [7.765, 6.276, 2.193], [0.0, 0.0, 2.781], [10.871, 2.69, 2.781], [12.424, 5.38, 2.781], [7.765, 8.069, 2.781], [4.659, 2.69, 2.781], [6.212, 5.38, 2.781], [10.871, 8.069, 2.781], [7.765, 2.69, 2.781], [9.318, 5.38, 2.781], [-0.0, -0.0, 4.681], [10.867, 2.688, 4.677], [12.424, 5.384, 4.677], [7.765, 8.066, 4.682], [4.662, 2.688, 4.677], [6.214, 5.381, 4.681], [10.87, 8.069, 4.681], [7.765, 2.69, 4.682], [9.314, 5.381, 4.681], [7.764, 0.896, 5.283], [9.316, 3.588, 5.275], [10.868, 6.277, 5.275], [1.553, 0.893, 5.275], [3.105, 3.587, 5.245], [4.662, 6.277, 5.275], [4.659, 0.894, 5.275], [6.213, 3.588, 5.274], [7.764, 6.276, 5.285], [3.106, 3.587, 7.127], [6.208, 3.596, 7.175], [9.32, 3.595, 7.176], [4.65, 0.893, 7.176], [1.561, 0.894, 7.176], [10.863, 6.271, 7.176], [4.666, 6.27, 7.176], [7.765, 6.274, 7.196], [7.764, 0.895, 7.186], [4.646, 2.696, 7.727], [1.565, 2.696, 7.727], [3.105, 5.368, 7.73], [7.763, 2.693, 7.766], [4.662, 8.066, 7.774], [10.866, 8.068, 7.775], [7.764, 8.067, 7.783], [9.318, 5.379, 7.785], [6.211, 5.38, 7.787], [1.592, 2.715, 9.613], [4.62, 2.714, 9.613], [3.105, 5.341, 9.616], [7.761, 2.763, 9.649], [4.72, 8.031, 9.662], [10.807, 8.034, 9.664], [7.764, 8.045, 9.704], [9.303, 5.385, 9.712], [6.226, 5.385, 9.716], [9.366, 3.559, 10.274], [7.766, 6.273, 10.303], [1.56, 0.952, 10.285], [6.159, 3.559, 10.281], [4.648, 0.954, 10.288], [4.613, 6.244, 10.295], [10.915, 6.245, 10.292], [7.764, 0.899, 10.345], [3.106, 3.591, 10.322], [9.321, 1.823, 11.711], [6.208, 1.82, 11.736], [12.42, 7.17, 11.754], [3.11, 1.572, 12.003], [4.782, 4.608, 12.044], [10.734, 4.618, 12.056], [7.776, 6.256, 12.49], [7.784, 3.599, 13.358], [5.482, 7.636, 13.301], [10.072, 7.628, 13.345], [12.432, 5.999, 14.129], [7.778, 0.874, 14.213], [5.318, 2.322, 14.388], [10.256, 2.344, 14.316], [5.78, 5.136, 14.687], [9.774, 5.136, 14.752], [3.111, 0.523, 14.675], [10.251, 7.743, 16.06], [7.77, 3.5, 16.086], [5.287, 7.736, 16.012], [3.128, 3.75, 15.875], [12.424, 6.322, 16.93], [10.162, 2.345, 16.983], [7.764, 6.332, 16.56], [5.415, 2.328, 17.131], [3.108, 0.886, 17.672], [5.506, 5.048, 17.738], [7.775, 0.974, 17.888], [10.031, 5.046, 17.791], [10.068, 7.749, 18.902], [7.72, 3.661, 18.925], [5.457, 7.699, 18.858], [3.156, 3.617, 18.694], [10.091, 2.35, 19.642], [12.408, 6.346, 19.601], [5.473, 2.311, 19.922], [7.788, 6.352, 19.74], [3.079, 0.97, 20.582], [5.446, 5.072, 20.621], [7.835, 0.951, 20.827], [10.095, 5.032, 20.712]]}}], "notes_on_the_results": {"notes": ["the search could add or remove atoms at the chemical potentials given, as if from a reservoir, and the interface energy includes what that gained; had the two crystals been their only source, with pure elements left over, the same cells would give 1.89 J/m², or less if those elements reacted in turn"]}, "run_times": ["structure search with the learned potential PET-MAD, 2 runs (170 to 221 atoms): 783 to 800 s each on 16 vCPUs (AMD EPYC).", "r²SCAN relaxation in our DFT code, 2 runs (170 to 221 atoms): 174 to 256 s each on 16 vCPUs (Intel Xeon).", "r²SCAN single point in our DFT code (170 atoms): 501 s on 16 vCPUs (Intel Xeon).", "r²SCAN single point in our DFT code (221 atoms): 278 s on 16 vCPUs (Intel Xeon)."]}